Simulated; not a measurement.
{"formula": "DyTa7O19", "space_group": "P-6c2", "property": "band gap under pressure", "method": {"name": "r²SCAN, from cells of slightly less and more volume with the shape and atoms relaxed, at 0 K", "program": "our DFT code", "known_error": "In our tests of r²SCAN on nine mostly stiff crystals without moments, the gap's dE/d ln V was on average 1.0 eV from the measured one and its dE/dP 7 meV per GPa, though a soft crystal's error per GPa can be many times that; none of those tests used our PAW files with 4f in the core."}, "notes": ["The slopes leave out spin–orbit coupling, which can change them.", "The remaining notes are on the crystal's structure and ground state.", "Dy is calculated as trivalent, with its 4f electrons held in the core, so their moment and levels are left out. Its PAW file is pslibrary's, regenerated with an added f projector that was set by agreement with VASP.", "The gap in r²SCAN is usually too narrow, but the 4f levels that are left out, above all Pr's and Tb's, can really lie inside a wide gap, and make the real one narrower still.", "With spin–orbit coupling a gap in r²SCAN is usually too narrow, so it needn't be nearer the real one than the gap without.", "The ground state's values with spin–orbit coupling are our DFT code's without it, plus the changes that VASP finds in r²SCAN, since our DFT code can't add it with our PAW files that hold 4f electrons in the core."], "caution": "Some of these results are doubtful; see the notes after them.", "values": {"gap_slope_with_pressure_meV_per_GPa": null, "gap_slope_with_log_volume_eV": null, "least_direct_gap_slope_with_log_volume_eV": null, "hydrostatic_bulk_modulus_GPa": 202}, "structure": {"cell": {"a": 6.21, "c": 19.89}, "sites": [["Dy", "2a", 0, 0, 0], ["Ta", "2c", "1/3", "2/3", 0], ["Ta", "12l", 0.0268, 0.3333, 0.1557], ["O", "4g", 0, 0, 0.1309], ["O", "4h", "1/3", "2/3", 0.1663], ["O", "6k", 0.0448, 0.2897, 0.25], ["O", "12l", 0.0963, 0.3776, 0.0558], ["O", "12l", 0.4204, 0.0869, 0.6533]], "relaxed_in": "r²SCAN", "starting_structure": "a calculated one from the Materials Project"}, "ground_state": {"method": "r²SCAN", "program": "our DFT code", "energy_above_hull_meV_per_atom": 0, "band_gap_eV": 3.8, "band_gap_with_spin_orbit_eV": 3.6, "magnetic_order_without_4f_moments": "none"}, "notes_on_the_results": {"notes": ["With 2% less and more volume (steps of 0.02 in ln V), and the shape and atoms relaxed, the pressure changes by +4.17 and −3.93 GPa, which is a bulk modulus of 202 GPa. Each 1% of volume changes a by 0.32% and c by 0.36%.", "The r²SCAN gap changes by +16 meV when squeezed and by −58 meV when stretched. Those make no single slope. The squeezed side alone gives a dE/d ln V of −0.80 eV and the stretched side −2.88, and neither counts as a result.", "The least direct gap changes by +16 meV when squeezed and by −46 meV when stretched. Those make no single slope. The squeezed side alone gives a dE/d ln V of −0.80 eV and the stretched side −2.32, and neither counts as a result.", "The remaining notes are on the crystal's structure and ground state.", "The ground state's band edges weren't searched for again with spin–orbit coupling, so its gap with that may be too wide."]}, "run_times": {"this_property": ["Our DFT code, r²SCAN relaxation in a fixed cell, 7 runs (54 atoms, 72 k-points): from 24 s (1 step) to 2.4 min (6 steps) on 16 vCPUs, summing to 7.4 min.", "Our DFT code, r²SCAN single point with band energies, 3 runs (54 atoms, 32 k-points): from 29 s (bands at 21 k-points) to 44 s (bands at 22 k-points) on 16 vCPUs (AMD EPYC), summing to 1.7 min.", "Together these used 2.4 vCPU-hours."]}}